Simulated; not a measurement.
{"formula": "LaAuO2", "space_group": "P6_3/mmc", "property": "Mössbauer parameters", "of": {"nucleus": "197Au"}, "method": {"name": "r²SCAN", "program": "dft", "known_error": "Those of linear gold(I) were 11 to 38% too small, and those of square-planar gold(III) up to 1.9 mm/s off, most of all where the measured one is near zero."}, "notes": ["Spin–orbit coupling is left out, which can move the gradients at and beside Au. In our tests it moved some heavy elements' by next to nothing, and Bi's in Bi₂Se₃ by over half.", "The remaining notes are on the crystal's structure and ground state.", "In our tests on compounds of Rh, Ir, Pd, Pt or Au with oxygen or a halogen, the gap in r²SCAN was typically 30 to 50% narrower than HSE06's, which may itself be too wide.", "With spin–orbit coupling a gap in r²SCAN is usually too narrow, so it needn't be nearer the real one than the gap without."], "structure": {"cell": {"a": 3.882, "c": 11.889}, "sites": [["La", "2a", 0, 0, 0], ["Au", "2c", "1/3", "2/3", 0.25], ["O", "4f", "1/3", "2/3", 0.0817]], "relaxed_in": "r²SCAN", "starting_structure": "a calculated one from the Materials Project"}, "values": {"sites": {"Au": {"isomer_shift_mm_per_s": null, "quadrupole_splitting_mm_per_s": -4.68, "Vzz_1e21_V_per_m2": -44.2, "asymmetry": 0, "Vzz_axis": "along c (towards a neighbouring O)"}}}, "ground_state": {"method": "r²SCAN", "program": "dft", "energy_above_hull_meV_per_atom": 62, "magnetic_order": "none"}, "notes_on_the_results": {"notes": ["The parameters are for atoms at rest. Velocities are for the γ ray of 77.3 keV. The splitting has the sign of eQVzz, for the ground level's tabulated quadrupole moment Q of +547 mb (Stone, IAEA, INDC(NDS)-0833, 2021).", "At Au the isomer shift comes out as +2.15 mm/s.", "By Löwdin's projections in the DFT code, Au's d orbitals hold 9.52 electrons, and dxy + dx²−y² − (dxz + dyz)/2 − dz² is +0.42, with z along the axis of Vzz. These counts move charge from anions to cations, so they compare only between sites with like neighbours, and to about 0.03 electron. A positive imbalance makes Vzz more positive, but uneven p orbitals, which aren't counted, often outweigh it.", "The isomer shift is against a source in Pt, from the density at the nucleus by a straight line that is fitted to the measured shifts of 12 sites. It misses those by nearly a fifth of their range, so the shift isn't given as a value."]}, "run_times": {"this_property": ["r²SCAN single point with electric field gradients (8 atoms, 400 k-points): 12 s on 4 vCPUs (Intel Xeon).", "r²SCAN single point (8 atoms, 400 k-points): 16 s on 4 vCPUs (Intel Xeon).", "Together these used 1.9 vCPU-minutes."]}}